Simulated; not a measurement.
{"formula": "CrRh2", "space_group": "Cmcm", "property": "magnetocrystalline anisotropy and orbital moments", "method": {"name": "r²SCAN with spin–orbit coupling, in the projected form, by second variation, summed by tetrahedra", "program": "dft", "known_error": "On 20 ferromagnetic metals in our tests, given their measured structures and orders, it had the measured easy direction for 16 and the anisotropy constant within a factor of two for 10, but another order can reverse its sign. r²SCAN has no unique form for spins that can tilt. On 60 random magnets with small cells, in the DFT code but with smearing, older PAW data and coarser k-meshes, the spin–orbit part in its multicollinear form, which we trust less, differed from the projected form's by a median of 21%, and had the other sign for 6. In the projected form, second variation came within 10% of self-consistent runs for 56 of the 58 of those that had both."}, "notes": ["In the calculated order, spins are opposed in all of the Cr–Cr pairs at 2.71 Å and in none at 3.74 Å. The real crystal's pattern can be another.", "The anisotropy is for 0 K, and includes the dipolar energy. We haven't tested the orbital moments against measurements.", "An element's sites are numbered as they come in the structure.", "The remaining notes are on the crystal's structure and ground state.", "r²SCAN puts the magnetic metals Cr, Fe and Co too low in energy beside many of their compounds, so one that has been made can seem unstable, most of all where that element is among its competing phases.", "r²SCAN can give a metal moments that are too large, or that the real one lacks, and can choose the wrong order.", "r²SCAN's large moments on Cr made several metals' volumes over 5% too large in our tests."], "structure": {"cell": {"a": 2.706, "b": 13.884, "c": 4.316}, "sites": [["Cr", "4c", 0, 0.1102, 0.25], ["Rh", "4c", 0, 0.4447, 0.25], ["Rh", "4c", 0, 0.7743, 0.25]], "relaxed_in": "r²SCAN", "starting_structure": "a calculated one from the Alexandria database"}, "values": {"anisotropy_constant_MJ_per_m3": 2.01, "anisotropy_energy_meV_per_magnetic_atom": 0.51, "easy_axis": "[1 0.11 0]", "hard_axis": "c", "direction_is_clear_of_the_k_point_error": true, "orbital_moments_μB": {"spins along [1 0.11 0]": {"Cr": 0.019, "Rh1": 0.002, "Rh2": 0.03}, "spins along [3 −1 0]": {"Cr": 0.009, "Rh1": 0.004, "Rh2": 0.032}}}, "ground_state": {"method": "r²SCAN", "program": "dft", "energy_above_hull_meV_per_atom": 47, "magnetic_order": "antiferromagnetic"}, "notes_on_the_results": {"notes": ["Spin–orbit coupling is added to the collinear state by second variation. In r²SCAN the spin moments within atomic spheres are Cr ±2.60, Rh2 ±0.22 μB.", "The easiest direction is [1 0.11 0]. Spins along [3 −1 0] cost 0.51 meV per magnetic atom more, and along c, the hardest, 0.74. The barrier between the first two is K = 2.01 MJ/m³, to within about 0.05 from the k-points and how they are summed. The order has less symmetry than the crystal, and this is for the domain whose spins are reversed by the shortest step along [1 −1 0] and kept by that along [110].", "In meV per magnetic atom, the energy along [3 −1 0] less that along [1 0.11 0] is made of +0.55 from spin–orbit coupling in second variation with smearing, −0.01 from removing the smearing and −0.03 from the dipolar fields between the atoms (without a sample's shape). Half the change in each element's spin–orbit energy is Cr −0.01, Rh +0.52. That splits what two elements cause together equally between them, and would add up to the first part if second order were exact.", "Orbital moments are means over a site's atoms, projected on orthogonalised (Löwdin) atomic orbitals, in second variation, and positive where parallel to the atom's spin.", "The dipolar part is summed over the spin density of the run without spin–orbit coupling. It leaves out each atom's field on itself, taking an atom to be all the points that lie nearest to it.", "In its projected form, r²SCAN sees the spin density only along the direction that is being tested, so a tilt of the spins away from that direction has no exchange field.", "The finest k-mesh has 2,016 points. The directions' energies are summed on it by tetrahedra, which have no smearing but converge more slowly with the k-mesh. The density, the spin and orbital moments and the elements' shares have a Gaussian smearing of 0.1 eV. The PAW data and the cutoff, of 528 eV, are the defaults of the DFT code."]}, "run_times": {"this_property": ["r²SCAN single point (12 atoms, 252 k-points, spin-polarised): 13 s on 8 vCPUs (Intel Xeon).", "NumPy and SciPy, dipolar sum over the spin density: 2 s on 8 vCPUs (Intel Xeon).", "r²SCAN single point with force-theorem magnetic anisotropy, continued from the converged state (12 atoms, 252 k-points, 2,016-point k-mesh for the non-self-consistent bands, spin-polarised): 4.7 min on 8 vCPUs (Intel Xeon).", "Together these used 40 vCPU-minutes."]}}